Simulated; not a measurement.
{"formula": "Ni3VS4", "space_group": "P-43m", "property": "Bader charges", "method": {"name": "r²SCAN, with Bader's analysis of the density", "program": "our DFT code", "known_error": "In our tests on over 100 crystals, our DFT code's and VASP's mean charges of an element differed by 0.01 e in the median, and by about 0.3 e at most, in perchlorates, where our DFT code's match a calculation with all the electrons."}, "notes": ["A Bader charge is not an oxidation state: in a salt it's usually smaller, and in an alloy it also counts how the atoms share the space.", "Our own script averages the atoms' charges, and gives any maximum of the density on a bond between two like atoms of a non-metal or metalloid to those atoms.", "Electrons between the atoms, as in an electride, count as an atom's unless the density has a maximum there.", "The remaining notes are on the crystal's structure and ground state.", "Without a U, r²SCAN can turn an insulating sulfide or selenide with moments into a metal, as r²SCAN did GaV₄S₈ in our tests, though most such metals had no gap in HSE06 either.", "r²SCAN can give a metal moments that are too large, or that the real one lacks, and can choose the wrong order."], "structure": {"cell": {"a": 5.24}, "sites": [["Ni", "3c", 0, 0.5, 0.5], ["V", "1b", 0.5, 0.5, 0.5], ["S", "4e", 0.2582, 0.2582, 0.2582]], "relaxed_in": "r²SCAN", "starting_structure": "a calculated one from the Open Quantum Materials Database"}, "values": {"mean_charges_e": {"Ni": 0.52, "V": 1.4, "S": -0.74}, "mean_basin_volumes_Å3": {"Ni": 12.8, "V": 8.9, "S": 24.1}}, "ground_state": {"method": "r²SCAN", "program": "our DFT code", "energy_above_hull_meV_per_atom": 5, "magnetic_order": "ferromagnetic"}, "run_times": {"this_property": ["Our DFT code, r²SCAN single point with Bader charges (8 atoms, 864 k-points, spin-polarised): 74 s on 4 vCPUs (AMD EPYC)."]}}